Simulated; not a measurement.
{"material": "amorphous Hf₀.₆Al₀.₄O₁.₈ on AlGaAs₂", "family": "amorphous insulators on silicon, germanium and other cubic channels", "design": {"channel": "AlGaAs2", "host": "Hf", "guest": "Al", "share": 0.4, "nitrogen": 0}, "what": "one periodic stack of amorphous Hf₀.₆Al₀.₄O₁.₈ and AlGaAs₂(001), with two interfaces", "formula": "Al44Ga24Hf30As40O102", "method": "A stack is periodic, with two abrupt interfaces on AlGaAs₂(001), and has no native oxide, interlayer, hydrogen or fixed charge. Both of the channel's faces end in Al and Ga. The insulator has just enough extra anions to take the electrons of the faces' cut bonds. The channel is an unstrained, ordered cell of eight atoms, and not a random alloy. The insulator was melted and quenched between the faces by the learned potential PET-MAD, with every mass set to 25 u, under restraints that keep the channel whole, its back bonds free of anions, the anions apart and the film unpolarised. Then r²SCAN relaxed it for up to about eight steps at one k-point, with the channel's inner planes held, and lined up the two sides by the potentials at their atoms. The insulator's edges are medians over 6 cells of the glass alone, which PET-MAD quenched and r²SCAN relaxed. They are from PBE0 with 1/ε∞ of exact exchange, in one snapshot of PET-MAD's zero-point and 300 K vibrations. The channel's edges are HSE06's at r²SCAN's lattice, with the valence edge raised as spin–orbit coupling raises r²SCAN's. The code is our DFT code, but for the channel's lattice and spin–orbit shift and the glass's ε∞, which are VASP's.", "check_against_measurements": {"summary": "This method failed its check, against internal photoemission from one group on 12 channels and photoemission from seven groups on silicon. Between channels, a change in the insulator's conduction edge over the channel's valence edge was 0.68 eV off (root mean square), where 0.5 was allowed and predicting no change gives 0.70. A change of insulator was 0.69 eV off for electrons, against 0.64, and 0.87 for holes, against 0.92. Without silica, both were about twice as far off as predicting no change. Against internal photoemission, the conduction edges of insulators other than silica lay 0.5 eV too low on silicon, on average, and 0.5 eV too high on germanium. Barriers for holes were 0.7 eV too high on average, and Al₂O₃'s and HfO₂'s on silicon 0.9 to 2.3 eV too high. Nine of the alloy channels weren't compared, SiGe among them. The channel's gap, which the barrier for electrons subtracts, is unchecked, as are the density, the permittivity and the bonds.", "properties": {}}, "caveats": ["The potential feels no long-range field, and it sets where the ions near the interface end up, and so the interface's dipole. Melting eight pairs again in r²SCAN moved their mean barriers by up to 0.7 eV, and the standard errors leave that out.", "A stack has a gap if r²SCAN gives it over 0.3 eV at its one k-point. The others are averaged in, and the mean is unsound if they are the majority.", "By our own rule, a cell is partly crystallised if its cations' strongest Bragg peak is over half a perfect crystal's. Glassy ones have 0.15 to 0.4 of it, and some lie between.", "The hybrid's gaps of these glasses can miss those of real films by about 2 eV either way. Silica's is 9.9 eV against a measured 8.9 (Afanas'ev and Stesmans, 2000)."], "this_stack": {"electron_barrier_ev": 1.484, "hole_barrier_ev": 3.36, "r2scan_gap_at_one_k_point_ev": 2.026}, "mean_of_all_stacks": {"electron_barrier_ev": 1.613, "hole_barrier_ev": 3.233, "percent_with_a_gap": 100.0}, "partly_crystallised": false, "strongest_bragg_peak_of_the_cations": 0.193, "mean_atom_of_the_channel_faces": {"bonds_to_insulator_anions": 1.938, "bonds_to_insulator_cations": 0.062, "bonds_along_the_face": 0.0, "share_with_under_four_bonds": 0.062}, "largest_force_left_ev_angstrom": 0.069, "quench_ps": 13.8, "structure_from_learned_potential": {"lattice_angstrom": [[11.347, 0.0, 0.0], [0.0, 11.347, 0.0], [0.0, 0.0, 31.644]], "sites_fractional": [["Al", 0.9831, 0.9855, 0.443], ["Ga", 0.2767, 0.2804, 0.4481], ["Al", 0.0036, 0.5323, 0.453], ["Ga", 0.245, 0.7313, 0.4441], ["Al", 0.5194, 0.0418, 0.4541], ["Ga", 0.741, 0.2359, 0.4409], ["Al", 0.4871, 0.4786, 0.4452], ["Ga", 0.7763, 0.782, 0.4513], ["As", 0.118, 0.3815, 0.409], ["As", 0.3785, 0.1321, 0.4039], ["As", 0.1306, 0.8756, 0.4029], ["As", 0.3797, 0.6199, 0.4009], ["As", 0.6286, 0.3771, 0.4005], ["As", 0.8789, 0.1242, 0.3991], ["As", 0.6199, 0.8824, 0.4097], ["As", 0.8753, 0.6367, 0.4039], ["Al", 0.0061, 0.2552, 0.3591], ["Ga", 0.2546, 0.0041, 0.3592], ["Al", 0.0029, 0.7523, 0.358], ["Ga", 0.2461, 0.4975, 0.3592], ["Al", 0.5017, 0.2515, 0.3574], ["Ga", 0.7446, 0.9969, 0.3591], ["Al", 0.5045, 0.7543, 0.3603], ["Ga", 0.7544, 0.5064, 0.3589], ["As", 0.1246, 0.125, 0.3138], ["As", 0.3754, 0.375, 0.3138], ["As", 0.1246, 0.625, 0.3138], ["As", 0.3754, 0.875, 0.3138], ["As", 0.6246, 0.125, 0.3138], ["As", 0.8754, 0.375, 0.3138], ["As", 0.6246, 0.625, 0.3138], ["As", 0.8754, 0.875, 0.3138], ["Al", 0.0, 0.0, 0.2689], ["Ga", 0.25, 0.25, 0.2689], ["Al", 0.0, 0.5, 0.2689], ["Ga", 0.25, 0.75, 0.2689], ["Al", 0.5, 0.0, 0.2689], ["Ga", 0.75, 0.25, 0.2689], ["Al", 0.5, 0.5, 0.2689], ["Ga", 0.75, 0.75, 0.2689], ["As", 0.1246, 0.375, 0.2241], ["As", 0.3754, 0.125, 0.2241], ["As", 0.1246, 0.875, 0.2241], ["As", 0.3754, 0.625, 0.2241], ["As", 0.6246, 0.375, 0.2241], ["As", 0.8754, 0.125, 0.2241], ["As", 0.6246, 0.875, 0.2241], ["As", 0.8754, 0.625, 0.2241], ["Al", 0.0, 0.25, 0.1793], ["Ga", 0.25, 0.0, 0.1793], ["Al", 0.0, 0.75, 0.1793], ["Ga", 0.25, 0.5, 0.1793], ["Al", 0.5, 0.25, 0.1793], ["Ga", 0.75, 0.0, 0.1793], ["Al", 0.5, 0.75, 0.1793], ["Ga", 0.75, 0.5, 0.1793], ["As", 0.1246, 0.125, 0.1345], ["As", 0.3754, 0.375, 0.1345], ["As", 0.1246, 0.625, 0.1345], ["As", 0.3754, 0.875, 0.1345], ["As", 0.6246, 0.125, 0.1345], ["As", 0.8754, 0.375, 0.1345], ["As", 0.6246, 0.625, 0.1345], ["As", 0.8754, 0.875, 0.1345], ["Al", 0.9975, 0.003, 0.0868], ["Ga", 0.2506, 0.2466, 0.0915], ["Al", 0.0008, 0.5002, 0.0903], ["Ga", 0.2457, 0.7562, 0.088], ["Al", 0.4984, 0.9979, 0.0871], ["Ga", 0.7513, 0.2465, 0.0876], ["Al", 0.5071, 0.4939, 0.0903], ["Ga", 0.7458, 0.7533, 0.09], ["As", 0.1257, 0.3708, 0.0472], ["As", 0.3597, 0.1224, 0.0423], ["As", 0.1148, 0.8713, 0.0393], ["As", 0.3818, 0.6247, 0.0493], ["As", 0.6243, 0.3694, 0.0407], ["As", 0.8793, 0.1355, 0.0409], ["As", 0.6205, 0.8684, 0.0432], ["As", 0.8791, 0.6284, 0.0471], ["Al", 0.0088, 0.2727, 0.9922], ["Ga", 0.1949, 0.0367, 0.9968], ["Al", 0.9726, 0.7547, 0.9936], ["Ga", 0.2889, 0.4662, 0.0132], ["Al", 0.4638, 0.266, 0.9993], ["Ga", 0.7787, 0.97, 0.0034], ["Al", 0.5106, 0.7201, 0.9979], ["Ga", 0.7399, 0.5263, 0.0035], ["O", 0.3696, 0.4067, 0.5989], ["O", 0.4043, 0.1485, 0.871], ["O", 0.496, 0.284, 0.7252], ["O", 0.3918, 0.3777, 0.4699], ["Al", 0.1845, 0.6963, 0.7432], ["Al", 0.7737, 0.0104, 0.7023], ["Al", 0.1024, 0.161, 0.5198], ["Hf", 0.6274, 0.1744, 0.8272], ["O", 0.5208, 0.9164, 0.643], ["O", 0.0705, 0.1452, 0.9708], ["O", 0.0832, 0.0636, 0.565], ["O", 0.3217, 0.3706, 0.8787], ["O", 0.921, 0.9919, 0.7281], ["O", 0.1903, 0.1422, 0.68], ["O", 0.8554, 0.8817, 0.8115], ["Al", 0.2549, 0.7893, 0.8364], ["O", 0.5745, 0.7317, 0.8963], ["Hf", 0.5263, 0.4098, 0.7752], ["O", 0.8082, 0.8986, 0.6627], ["O", 0.6265, 0.63, 0.9791], ["O", 0.634, 0.7867, 0.8101], ["Hf", 0.7984, 0.7127, 0.8281], ["O", 0.141, 0.9844, 0.7436], ["O", 0.2543, 0.8069, 0.7061], ["Hf", 0.6641, 0.1593, 0.5342], ["O", 0.407, 0.0218, 0.712], ["O", 0.6912, 0.0203, 0.8687], ["O", 0.1381, 0.3207, 0.82], ["Hf", 0.3091, 0.2664, 0.8304], ["O", 0.0631, 0.7961, 0.541], ["O", 0.162, 0.2917, 0.6026], ["O", 0.7706, 0.0251, 0.5452], ["O", 0.5809, 0.3146, 0.6251], ["O", 0.8126, 0.5306, 0.9467], ["Hf", 0.979, 0.5782, 0.6204], ["O", 0.2078, 0.0137, 0.9389], ["O", 0.458, 0.0549, 0.504], ["Al", 0.043, 0.3551, 0.7067], ["Hf", 0.4722, 0.3214, 0.9037], ["O", 0.6423, 0.7993, 0.5904], ["O", 0.8679, 0.7346, 0.8826], ["O", 0.9506, 0.1583, 0.8871], ["O", 0.0088, 0.0618, 0.8134], ["O", 0.1681, 0.142, 0.8716], ["Hf", 0.8784, 0.3706, 0.5348], ["Hf", 0.015, 0.4587, 0.8204], ["Hf", 0.6998, 0.6551, 0.5544], ["O", 0.5505, 0.5275, 0.7249], ["O", 0.6808, 0.5926, 0.8495], ["Al", 0.5967, 0.9128, 0.7802], ["O", 0.691, 0.0274, 0.9602], ["Hf", 0.7227, 0.4108, 0.6112], ["O", 0.2947, 0.5863, 0.724], ["Hf", 0.941, 0.5885, 0.7339], ["O", 0.0338, 0.7445, 0.7403], ["O", 0.7411, 0.1602, 0.7246], ["O", 0.0451, 0.7503, 0.6421], ["Hf", 0.4413, 0.6701, 0.7434], ["O", 0.0231, 0.6716, 0.9481], ["O", 0.4909, 0.195, 0.9515], ["O", 0.0082, 0.5198, 0.8782], ["Hf", 0.8631, 0.0235, 0.8564], ["Al", 0.5415, 0.6826, 0.8402], ["Al", 0.6715, 0.5359, 0.6905], ["O", 0.2227, 0.8197, 0.892], ["Hf", 0.4505, 0.4723, 0.5366], ["O", 0.6981, 0.0852, 0.655], ["O", 0.5693, 0.0694, 0.584], ["O", 0.5129, 0.615, 0.5697], ["O", 0.3774, 0.3791, 0.9774], ["Hf", 0.2153, 0.8268, 0.6469], ["O", 0.4912, 0.281, 0.544], ["O", 0.8899, 0.9059, 0.5912], ["Hf", 0.3097, 0.9565, 0.7616], ["Al", 0.9667, 0.52, 0.9331], ["O", 0.8937, 0.8884, 0.4729], ["O", 0.4658, 0.8494, 0.7562], ["O", 0.1976, 0.3482, 0.7152], ["O", 0.9259, 0.3077, 0.8221], ["O", 0.7564, 0.2626, 0.5748], ["Hf", 0.842, 0.2545, 0.7647], ["O", 0.0593, 0.9834, 0.6535], ["O", 0.0146, 0.4993, 0.6805], ["O", 0.3447, 0.3893, 0.7801], ["O", 0.1197, 0.6263, 0.468], ["O", 0.5598, 0.4654, 0.9135], ["O", 0.2472, 0.2018, 0.5026], ["O", 0.9963, 0.9478, 0.899], ["Hf", 0.3362, 0.1957, 0.7128], ["Hf", 0.7109, 0.9609, 0.6059], ["Hf", 0.6689, 0.5921, 0.9152], ["O", 0.9022, 0.4239, 0.6024], ["Hf", 0.1787, 0.1215, 0.6153], ["O", 0.0217, 0.2856, 0.5259], ["O", 0.723, 0.3855, 0.6808], ["O", 0.6348, 0.5716, 0.6378], ["Al", 0.0548, 0.0686, 0.7039], ["O", 0.1226, 0.5532, 0.5868], ["O", 0.2893, 0.9441, 0.8252], ["Hf", 0.0068, 0.9099, 0.7784], ["O", 0.8806, 0.8659, 0.9796], ["O", 0.0857, 0.7934, 0.8288], ["Hf", 0.0416, 0.782, 0.8928], ["O", 0.3949, 0.7312, 0.8552], ["O", 0.9836, 0.2123, 0.7128], ["O", 0.7935, 0.1322, 0.8092], ["O", 0.5399, 0.5429, 0.4904], ["O", 0.4501, 0.9416, 0.9078], ["Al", 0.2205, 0.426, 0.5833], ["O", 0.306, 0.1418, 0.772], ["O", 0.4925, 0.5848, 0.7974], ["O", 0.946, 0.4081, 0.7496], ["O", 0.3465, 0.1475, 0.5825], ["O", 0.0379, 0.0518, 0.4884], ["O", 0.8477, 0.6523, 0.5908], ["Hf", 0.9593, 0.9335, 0.5345], ["O", 0.2788, 0.752, 0.7819], ["Al", 0.2395, 0.4592, 0.7499], ["O", 0.4388, 0.1735, 0.6528], ["O", 0.5457, 0.0448, 0.7996], ["O", 0.4082, 0.7501, 0.9603], ["O", 0.7362, 0.728, 0.5026], ["Al", 0.5169, 0.9016, 0.6998], ["O", 0.5143, 0.7385, 0.6899], ["Hf", 0.1706, 0.66, 0.5274], ["O", 0.2904, 0.7505, 0.4999], ["O", 0.2923, 0.9738, 0.624], ["O", 0.9995, 0.3918, 0.9597], ["Al", 0.0411, 0.2013, 0.8412], ["Hf", 0.6214, 0.2321, 0.6813], ["Al", 0.4445, 0.272, 0.6035], ["O", 0.9293, 0.5022, 0.4989], ["O", 0.6425, 0.1263, 0.4674], ["O", 0.6861, 0.3269, 0.7829], ["Al", 0.4288, 0.7843, 0.9085], ["O", 0.3344, 0.7276, 0.6208], ["O", 0.4984, 0.3106, 0.8285], ["Hf", 0.5827, 0.0647, 0.918], ["Hf", 0.5121, 0.7156, 0.6242], ["Al", 0.0694, 0.0873, 0.9176], ["O", 0.7897, 0.6174, 0.71], ["O", 0.774, 0.2781, 0.4959], ["Al", 0.3832, 0.1674, 0.5276], ["O", 0.6245, 0.2241, 0.8885], ["O", 0.8974, 0.594, 0.7973], ["O", 0.2748, 0.502, 0.5349], ["O", 0.6535, 0.934, 0.7279], ["Hf", 0.298, 0.0124, 0.8845], ["Al", 0.4415, 0.0373, 0.6182], ["O", 0.7045, 0.4774, 0.5534], ["O", 0.1234, 0.5459, 0.7716], ["Al", 0.9477, 0.8759, 0.6411]]}, "structure_after_r2scan": {"lattice_angstrom": [[11.347, 0.0, 0.0], [0.0, 11.347, 0.0], [0.0, 0.0, 31.644]], "sites_fractional": [["Al", 0.9839, 0.9812, 0.4431], ["Ga", 0.2702, 0.2682, 0.4448], ["Al", 0.0049, 0.5311, 0.4543], ["Ga", 0.2455, 0.7304, 0.4438], ["Al", 0.5235, 0.0457, 0.4542], ["Ga", 0.7439, 0.2378, 0.4403], ["Al", 0.4772, 0.4669, 0.4456], ["Ga", 0.7756, 0.7804, 0.4531], ["As", 0.115, 0.3797, 0.4089], ["As", 0.3768, 0.1231, 0.403], ["As", 0.1294, 0.8717, 0.4027], ["As", 0.3776, 0.6158, 0.4013], ["As", 0.6272, 0.3762, 0.4007], ["As", 0.8809, 0.1228, 0.3997], ["As", 0.6194, 0.8803, 0.4111], ["As", 0.8735, 0.6347, 0.4055], ["Al", 0.0046, 0.2539, 0.3587], ["Ga", 0.252, 0.9996, 0.3582], ["Al", 0.0002, 0.7492, 0.3583], ["Ga", 0.244, 0.4962, 0.359], ["Al", 0.5002, 0.2496, 0.3577], ["Ga", 0.7439, 0.9961, 0.3597], ["Al", 0.5031, 0.7522, 0.3609], ["Ga", 0.7533, 0.505, 0.359], ["As", 0.1246, 0.125, 0.3138], ["As", 0.3754, 0.375, 0.3138], ["As", 0.1246, 0.625, 0.3138], ["As", 0.3754, 0.875, 0.3138], ["As", 0.6246, 0.125, 0.3138], ["As", 0.8754, 0.375, 0.3138], ["As", 0.6246, 0.625, 0.3138], ["As", 0.8754, 0.875, 0.3138], ["Al", 0.0, 0.0, 0.2689], ["Ga", 0.25, 0.25, 0.2689], ["Al", 0.0, 0.5, 0.2689], ["Ga", 0.25, 0.75, 0.2689], ["Al", 0.5, 0.0, 0.2689], ["Ga", 0.75, 0.25, 0.2689], ["Al", 0.5, 0.5, 0.2689], ["Ga", 0.75, 0.75, 0.2689], ["As", 0.1246, 0.375, 0.2241], ["As", 0.3754, 0.125, 0.2241], ["As", 0.1246, 0.875, 0.2241], ["As", 0.3754, 0.625, 0.2241], ["As", 0.6246, 0.375, 0.2241], ["As", 0.8754, 0.125, 0.2241], ["As", 0.6246, 0.875, 0.2241], ["As", 0.8754, 0.625, 0.2241], ["Al", 0.0, 0.25, 0.1793], ["Ga", 0.25, 0.0, 0.1793], ["Al", 0.0, 0.75, 0.1793], ["Ga", 0.25, 0.5, 0.1793], ["Al", 0.5, 0.25, 0.1793], ["Ga", 0.75, 0.0, 0.1793], ["Al", 0.5, 0.75, 0.1793], ["Ga", 0.75, 0.5, 0.1793], ["As", 0.1246, 0.125, 0.1345], ["As", 0.3754, 0.375, 0.1345], ["As", 0.1246, 0.625, 0.1345], ["As", 0.3754, 0.875, 0.1345], ["As", 0.6246, 0.125, 0.1345], ["As", 0.8754, 0.375, 0.1345], ["As", 0.6246, 0.625, 0.1345], ["As", 0.8754, 0.875, 0.1345], ["Al", 0.9976, 0.0043, 0.0869], ["Ga", 0.2508, 0.2472, 0.0921], ["Al", 0.0025, 0.4989, 0.0904], ["Ga", 0.2467, 0.7556, 0.0885], ["Al", 0.4989, 0.9974, 0.0878], ["Ga", 0.7515, 0.2474, 0.0883], ["Al", 0.5065, 0.4945, 0.0902], ["Ga", 0.7467, 0.7526, 0.0902], ["As", 0.1301, 0.3727, 0.0468], ["As", 0.3583, 0.1206, 0.0436], ["As", 0.1173, 0.8729, 0.0396], ["As", 0.3833, 0.627, 0.0484], ["As", 0.6267, 0.372, 0.0409], ["As", 0.881, 0.1391, 0.041], ["As", 0.6229, 0.8709, 0.0433], ["As", 0.8813, 0.6285, 0.0471], ["Al", 0.0112, 0.2775, 0.9926], ["Ga", 0.1939, 0.0402, 0.9972], ["Al", 0.9746, 0.7573, 0.9947], ["Ga", 0.2911, 0.4698, 0.0115], ["Al", 0.4665, 0.2646, 0.0033], ["Ga", 0.7816, 0.9732, 0.0039], ["Al", 0.5144, 0.7239, 0.9982], ["Ga", 0.7427, 0.5287, 0.003], ["O", 0.3735, 0.4169, 0.6034], ["O", 0.4012, 0.1612, 0.875], ["O", 0.4933, 0.2955, 0.7255], ["O", 0.3921, 0.3531, 0.4653], ["Al", 0.1832, 0.706, 0.7444], ["Al", 0.7727, 0.0219, 0.7033], ["Al", 0.1049, 0.1548, 0.5193], ["Hf", 0.6283, 0.1843, 0.8292], ["O", 0.5174, 0.9282, 0.6454], ["O", 0.0718, 0.1493, 0.9712], ["O", 0.0874, 0.0637, 0.5657], ["O", 0.3258, 0.3819, 0.8797], ["O", 0.9197, 0.0019, 0.7289], ["O", 0.1892, 0.1524, 0.6798], ["O", 0.8551, 0.8905, 0.8121], ["Al", 0.2548, 0.7979, 0.8375], ["O", 0.5773, 0.7376, 0.8971], ["Hf", 0.5262, 0.42, 0.7757], ["O", 0.8091, 0.9121, 0.6632], ["O", 0.63, 0.6336, 0.9794], ["O", 0.6354, 0.7964, 0.8114], ["Hf", 0.7988, 0.72, 0.8288], ["O", 0.1402, 0.9951, 0.7447], ["O", 0.2541, 0.8188, 0.708], ["Hf", 0.6563, 0.1641, 0.5321], ["O", 0.4058, 0.0326, 0.7137], ["O", 0.6941, 0.0345, 0.87], ["O", 0.14, 0.3297, 0.8216], ["Hf", 0.312, 0.2767, 0.8316], ["O", 0.0658, 0.7944, 0.5421], ["O", 0.1638, 0.2999, 0.5998], ["O", 0.7679, 0.0365, 0.5462], ["O", 0.582, 0.322, 0.6265], ["O", 0.8153, 0.5338, 0.9459], ["Hf", 0.9843, 0.5825, 0.6205], ["O", 0.2097, 0.019, 0.9394], ["O", 0.4743, 0.0804, 0.5055], ["Al", 0.0418, 0.3633, 0.7076], ["Hf", 0.4636, 0.328, 0.9117], ["O", 0.6471, 0.8161, 0.5936], ["O", 0.8689, 0.7435, 0.8828], ["O", 0.9522, 0.1664, 0.8878], ["O", 0.0092, 0.0709, 0.814], ["O", 0.1681, 0.1478, 0.8723], ["Hf", 0.8812, 0.3654, 0.5347], ["Hf", 0.017, 0.4673, 0.8209], ["Hf", 0.7004, 0.6712, 0.5595], ["O", 0.546, 0.5382, 0.7247], ["O", 0.6819, 0.5995, 0.8497], ["Al", 0.5971, 0.9227, 0.7819], ["O", 0.697, 0.0324, 0.9602], ["Hf", 0.7227, 0.4179, 0.6115], ["O", 0.2927, 0.5974, 0.7243], ["Hf", 0.9386, 0.5971, 0.7347], ["O", 0.0324, 0.7528, 0.7409], ["O", 0.7402, 0.1715, 0.7261], ["O", 0.0449, 0.7562, 0.6429], ["Hf", 0.439, 0.6806, 0.7447], ["O", 0.0251, 0.6759, 0.9488], ["O", 0.4938, 0.1919, 0.9562], ["O", 0.0119, 0.5294, 0.8786], ["Hf", 0.8646, 0.0321, 0.8571], ["Al", 0.543, 0.6915, 0.8411], ["Al", 0.6675, 0.5484, 0.6909], ["O", 0.2222, 0.8251, 0.8931], ["Hf", 0.4707, 0.4921, 0.5437], ["O", 0.698, 0.098, 0.6564], ["O", 0.5684, 0.0785, 0.5854], ["O", 0.5099, 0.6479, 0.5703], ["O", 0.3828, 0.3766, 0.9769], ["Hf", 0.213, 0.8389, 0.6489], ["O", 0.4932, 0.2944, 0.5462], ["O", 0.8923, 0.9136, 0.5915], ["Hf", 0.309, 0.9674, 0.7632], ["Al", 0.9699, 0.5255, 0.9333], ["O", 0.8947, 0.8859, 0.4738], ["O", 0.4651, 0.8603, 0.7584], ["O", 0.1965, 0.3579, 0.7162], ["O", 0.9276, 0.3171, 0.8231], ["O", 0.7514, 0.2746, 0.574], ["Hf", 0.8416, 0.2648, 0.7662], ["O", 0.06, 0.9892, 0.6547], ["O", 0.0112, 0.5058, 0.6805], ["O", 0.3438, 0.4043, 0.7816], ["O", 0.1232, 0.6232, 0.4691], ["O", 0.5593, 0.4698, 0.9142], ["O", 0.2457, 0.1981, 0.5017], ["O", 0.9971, 0.9546, 0.8999], ["Hf", 0.3348, 0.206, 0.7135], ["Hf", 0.7149, 0.977, 0.6065], ["Hf", 0.6699, 0.5955, 0.9154], ["O", 0.9021, 0.4316, 0.5994], ["Hf", 0.1807, 0.1307, 0.6148], ["O", 0.0147, 0.273, 0.5232], ["O", 0.7219, 0.3987, 0.6808], ["O", 0.6306, 0.5882, 0.6388], ["Al", 0.0554, 0.0777, 0.7045], ["O", 0.1277, 0.5578, 0.5871], ["O", 0.2891, 0.9528, 0.8266], ["Hf", 0.0051, 0.9197, 0.7788], ["O", 0.8812, 0.8669, 0.9805], ["O", 0.0853, 0.8022, 0.8296], ["Hf", 0.043, 0.7884, 0.8937], ["O", 0.3971, 0.7422, 0.856], ["O", 0.9838, 0.2205, 0.7135], ["O", 0.7946, 0.1425, 0.8103], ["O", 0.5247, 0.5403, 0.4895], ["O", 0.453, 0.9492, 0.9084], ["Al", 0.2293, 0.4348, 0.5839], ["O", 0.3046, 0.1524, 0.7728], ["O", 0.4944, 0.5956, 0.7982], ["O", 0.947, 0.417, 0.7504], ["O", 0.3478, 0.1583, 0.5822], ["O", 0.0446, 0.0433, 0.4884], ["O", 0.8479, 0.6569, 0.5942], ["Hf", 0.9648, 0.931, 0.5348], ["O", 0.278, 0.7601, 0.7833], ["Al", 0.2394, 0.4701, 0.7502], ["O", 0.4371, 0.1823, 0.6537], ["O", 0.5464, 0.0538, 0.8021], ["O", 0.4118, 0.7553, 0.9609], ["O", 0.7366, 0.7311, 0.5056], ["Al", 0.5149, 0.9135, 0.7021], ["O", 0.5142, 0.7519, 0.6925], ["Hf", 0.179, 0.6612, 0.5273], ["O", 0.2929, 0.7569, 0.4992], ["O", 0.2925, 0.9843, 0.6249], ["O", 0.0035, 0.3975, 0.9602], ["Al", 0.0428, 0.21, 0.842], ["Hf", 0.6209, 0.244, 0.6829], ["Al", 0.446, 0.2802, 0.6046], ["O", 0.9314, 0.5008, 0.5006], ["O", 0.6539, 0.1202, 0.4656], ["O", 0.6891, 0.3422, 0.7832], ["Al", 0.4328, 0.792, 0.9093], ["O", 0.3334, 0.74, 0.6242], ["O", 0.4959, 0.3078, 0.824], ["Hf", 0.585, 0.0718, 0.9199], ["Hf", 0.5117, 0.7353, 0.6271], ["Al", 0.0709, 0.0931, 0.9178], ["O", 0.7859, 0.6265, 0.7124], ["O", 0.765, 0.2875, 0.4956], ["Al", 0.3846, 0.1881, 0.5267], ["O", 0.6151, 0.235, 0.8906], ["O", 0.8976, 0.6017, 0.7979], ["O", 0.2883, 0.5092, 0.5366], ["O", 0.6525, 0.946, 0.7294], ["Hf", 0.3007, 0.0206, 0.8857], ["Al", 0.441, 0.0474, 0.6189], ["O", 0.6712, 0.4924, 0.5579], ["O", 0.1227, 0.555, 0.7722], ["Al", 0.9476, 0.8826, 0.6417]]}, "definitions": "The barrier for holes is the channel's valence edge less the insulator's, and that for electrons is the insulator's conduction edge less the channel's. By our own rule, the glass's valence edge passes over one filled level for every 20 anions, which in oxides usually puts it 0.2 to 0.7 eV under the highest, and with nitrogen can put it further. Its conduction edge passes over up to as many empty levels that are spread over fewer than ten atoms.", "run_times": ["r²SCAN and HSE06 on the channel's crystal in our DFT code (8 atoms): 41 s on 16 vCPUs (AMD EPYC).", "melt, quench and vibrations of the glass with PET-MAD, 6 runs (112 atoms): 1,629 to 2,533 s each on 4 vCPUs (AMD EPYC).", "r²SCAN relaxation of the glass in our DFT code, 6 runs (112 atoms): 223 to 724 s each on 16 vCPUs (AMD EPYC, Intel Xeon).", "levels of the glass in our DFT code, once with HSE06 and twice with dielectric-dependent PBE0, 6 runs (112 atoms): 414 to 774 s each on 16 vCPUs (AMD EPYC, Intel Xeon).", "melt and quench of the insulator on the channel with PET-MAD, 10 runs (240 atoms): 598 to 1,535 s each on 16 vCPUs (AMD EPYC, Intel Xeon).", "r²SCAN relaxation of the stack in our DFT code, 10 runs (240 atoms): 207 to 866 s each on 16 vCPUs (AMD EPYC, Intel Xeon)."]}